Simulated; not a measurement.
{"formula": "Ca4Ga2N", "space_group": "I4_1/amd", "property": "plasma frequency and Fermi velocity", "method": {"name": "r²SCAN", "program": "The DFT code and BoltzTraP2 26.3.1", "known_error": "In our tests on 28 metals, its plasma frequencies missed the measured ones by 13% in the median and were mostly too high, most of all in the magnets Fe and FeSn, at 1.7 and 2.6 times the measured."}, "notes": ["BoltzTraP2 interpolated the bands from 198 irreducible k-points. The sums over the Fermi surface are at 300 K, without spin–orbit coupling. The plasma frequency is Drude's, unscreened. All electrons are taken to have one mean free path λ, which isn't calculated. Correlations that make electrons heavier are left out."], "values": {"plasma_frequency_eV": 2.46, "rms_fermi_velocity_1e5_m_per_s": 4.33, "resistivity_times_mean_free_path_1e-16_ohm_m2": 37.1, "lowest_plasma_frequency_eV": 1.57, "highest_plasma_frequency_eV": 2.8, "resistivity_times_mean_free_path_along_best_axis_1e-16_ohm_m2": 28.1, "resistivity_times_mean_free_path_along_worst_axis_1e-16_ohm_m2": 104}, "structure": {"origin_choice": 2, "cell": {"a": 4.779, "c": 28.157}, "sites": [["Ca", "8e", 0, 0.25, 0.1243], ["Ca", "8e", 0, 0.25, 0.7917], ["Ga", "8e", 0, 0.25, 0.2819], ["N", "4a", 0, 0.75, 0.125]], "relaxed_in": "r²SCAN", "starting_structure": "a calculated one, made by putting other elements into a structure from the Materials Project or the Crystallography Open Database and relaxing it with the learned potential PET-OMat"}, "ground_state": {"method": "r²SCAN", "program": "dft", "energy_above_hull_meV_per_atom": 5, "magnetic_order": "none"}, "notes_on_the_results": {"notes": ["The plasma frequency is 2.80 eV in the ab plane and 1.57 along c, with a root mean square of 2.46. On their own k-mesh, these sums have 0.28 states per eV and atom at the Fermi level.", "The resistivity times λ is 28.1 × 10⁻¹⁶ Ω m² in the ab plane and 104 along c, with a harmonic mean of 37.1."]}, "run_times": {"this_property": ["r²SCAN single point with band energies, 5 runs (14 atoms, 128 k-points): from 8 s (bands at 35 k-points) to 26 s (bands at 320 k-points) on 16 vCPUs (AMD EPYC), summing to 85 s.", "BoltzTraP2, band interpolation and Boltzmann transport, 3 runs (14 atoms, 7 bands): from 3 s (35 irreducible k-points) to 4 s (198 irreducible k-points) on 4 vCPUs (AMD EPYC), summing to 11 s.", "Together these used 23 vCPU-minutes."]}}